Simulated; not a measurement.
{"material": "amorphous Hf₀.₉Si₀.₁O₂ on GaN", "family": "amorphous insulators on GaN and silicon carbide", "design": {"channel": "GaN", "host": "Hf", "guest": "Si", "share": 0.1, "nitrogen": 0}, "what": "one periodic stack of amorphous Hf₀.₉Si₀.₁O₂ and GaN(0001), with two interfaces", "formula": "Ga120Hf32H18N120O81Si4", "method": "Quenched from the melt with the learned potential PET-MAD, and partly relaxed in r²SCAN with the channel's inner planes held. The barriers use this stack's line-up, HSE06 edges for the channel, and dielectric-dependent PBE0 edges for the vibrating glass. The channel is two mirrored halves, whose backs are capped with hydrogen and face each other across a gap.", "check_against_measurements": {"summary": "Barriers for holes were compared with 18 photoemission values from three groups, mostly of simple oxides on GaN. A change of insulator within one group's values was 0.63 eV off, against 1.03 eV for predicting no change, but among the metal oxides alone it was hardly better than predicting no change. Barriers for electrons failed the same check (1.6 eV off, no better than no change), and oxynitrides, the interface's own dipole and the other properties are unchecked.", "properties": {"barrier for holes": {"bar": "missed, with an error in a change of 0.63 eV, where 0.5 was allowed and predicting no change gives 1.03", "least_change_taken_as_resolved": "0.65 eV"}}, "failed": {"barrier for electrons": "an error in a change of 1.63 eV, against a bar of 0.50 and 1.60 for predicting no change"}}, "known_limit": "Against 12 measured cases on GaN and SiC, ten of this method's conduction edges were within about 0.8 eV, as often high as low. MgO's was about 3 eV too low, and that of an oxide of Al and Ti 1.5 eV too high. So a change in the barrier for electrons between insulators was no better than predicting none.", "caveats": ["By our own rule, a cell is partly crystallised if its cations' strongest Bragg peak is over half a perfect crystal's. Glassy ones have 0.15 to 0.4 of it, and some lie between.", "The hybrid's gaps of these glasses can miss those of real films by about 2 eV either way. Silica's is 9.9 eV against a measured 8.9 (Afanas'ev and Stesmans, 2000), and MgO's barriers on GaN are 2.3 eV for holes and 0.1 for electrons, against a measured 1.2 and 2.8 (Supardan and colleagues, 2019)."], "against_photoemission": "This very pair wasn't compared. In the check's HfO₂ on GaN, the barrier for holes is 0.31 eV above the median of 2 series of measurements (whose values span 1.3 eV). This design may miss by another amount.", "quench_ps": 13.8, "partly_crystallised": false, "strongest_bragg_peak_of_the_cations": 0.291, "barriers_ev": {"electrons": 1.862, "holes": 1.459}, "r2scan_gap_at_one_k_point_ev": 2.361, "largest_force_left_ev_angstrom": 0.083, "structure_from_learned_potential": {"lattice_angstrom": [[9.567, 5.524, 0.0], [-9.567, 5.524, 0.0], [0.0, 0.0, 45.87]], "sites_fractional": [["Ga", 0.9927, 0.4988, 0.6118], ["Ga", 0.1676, 0.8355, 0.6115], ["Ga", 0.9957, 0.0011, 0.6123], ["Ga", 0.1651, 0.3307, 0.6105], ["Ga", 0.3262, 0.6645, 0.61], ["Ga", 0.3326, 0.1639, 0.6127], ["Ga", 0.4971, 0.5029, 0.6103], ["Ga", 0.6662, 0.8375, 0.6119], ["Ga", 0.4988, 1.0, 0.6126], ["Ga", 0.6623, 0.3309, 0.6121], ["Ga", 0.8275, 0.6634, 0.612], ["Ga", 0.8298, 0.1683, 0.6123], ["N", 0.1598, 0.6656, 0.5971], ["N", 0.3328, 0.0004, 0.5973], ["N", 0.1653, 0.1634, 0.5978], ["N", 0.3292, 0.499, 0.5965], ["N", 0.4968, 0.8314, 0.5984], ["N", 0.4956, 0.3335, 0.5986], ["N", 0.6652, 0.6697, 0.5975], ["N", 0.8317, 0.002, 0.5974], ["N", 0.6637, 0.166, 0.5976], ["N", 0.828, 0.4989, 0.5972], ["N", 0.9965, 0.8328, 0.5996], ["N", 0.9989, 0.3346, 0.5985], ["Ga", 0.1653, 0.6664, 0.5549], ["Ga", 0.3336, 0.0003, 0.5551], ["Ga", 0.1668, 0.1658, 0.5553], ["Ga", 0.3328, 0.4998, 0.5545], ["Ga", 0.5, 0.8335, 0.5554], ["Ga", 0.4994, 0.3329, 0.5555], ["Ga", 0.6669, 0.6675, 0.5551], ["Ga", 0.8333, 0.0004, 0.5552], ["Ga", 0.6663, 0.1665, 0.5554], ["Ga", 0.8326, 0.4998, 0.5551], ["Ga", 0.9995, 0.8333, 0.5558], ["Ga", 0.9997, 0.3336, 0.5554], ["N", 0.0, 0.5, 0.5411], ["N", 0.1667, 0.8333, 0.5411], ["N", 0.0, 0.0, 0.5411], ["N", 0.1667, 0.3333, 0.5411], ["N", 0.3333, 0.6667, 0.5411], ["N", 0.3333, 0.1667, 0.5411], ["N", 0.5, 0.5, 0.5411], ["N", 0.6667, 0.8333, 0.5411], ["N", 0.5, 0.0, 0.5411], ["N", 0.6667, 0.3333, 0.5411], ["N", 0.8333, 0.6667, 0.5411], ["N", 0.8333, 0.1667, 0.5411], ["Ga", 0.0, 0.5, 0.4984], ["Ga", 0.1667, 0.8333, 0.4984], ["Ga", 0.0, 0.0, 0.4984], ["Ga", 0.1667, 0.3333, 0.4984], ["Ga", 0.3333, 0.6667, 0.4984], ["Ga", 0.3333, 0.1667, 0.4984], ["Ga", 0.5, 0.5, 0.4984], ["Ga", 0.6667, 0.8333, 0.4984], ["Ga", 0.5, 0.0, 0.4984], ["Ga", 0.6667, 0.3333, 0.4984], ["Ga", 0.8333, 0.6667, 0.4984], ["Ga", 0.8333, 0.1667, 0.4984], ["N", 0.1667, 0.6667, 0.4845], ["N", 0.3333, 1.0, 0.4845], ["N", 0.1667, 0.1667, 0.4845], ["N", 0.3333, 0.5, 0.4845], ["N", 0.5, 0.8333, 0.4845], ["N", 0.5, 0.3333, 0.4845], ["N", 0.6667, 0.6667, 0.4845], ["N", 0.8333, 1.0, 0.4845], ["N", 0.6667, 0.1667, 0.4845], ["N", 0.8333, 0.5, 0.4845], ["N", 0.0, 0.8333, 0.4845], ["N", 1.0, 0.3333, 0.4845], ["Ga", 0.1667, 0.6667, 0.4418], ["Ga", 0.3333, 1.0, 0.4418], ["Ga", 0.1667, 0.1667, 0.4418], ["Ga", 0.3333, 0.5, 0.4418], ["Ga", 0.5, 0.8333, 0.4418], ["Ga", 0.5, 0.3333, 0.4418], ["Ga", 0.6667, 0.6667, 0.4418], ["Ga", 0.8333, 1.0, 0.4418], ["Ga", 0.6667, 0.1667, 0.4418], ["Ga", 0.8333, 0.5, 0.4418], ["Ga", 0.0, 0.8333, 0.4418], ["Ga", 1.0, 0.3333, 0.4418], ["N", 0.0, 0.5, 0.4279], ["N", 0.1667, 0.8333, 0.4279], ["N", 0.0, 0.0, 0.4279], ["N", 0.1667, 0.3333, 0.4279], ["N", 0.3333, 0.6667, 0.4279], ["N", 0.3333, 0.1667, 0.4279], ["N", 0.5, 0.5, 0.4279], ["N", 0.6667, 0.8333, 0.4279], ["N", 0.5, 0.0, 0.4279], ["N", 0.6667, 0.3333, 0.4279], ["N", 0.8333, 0.6667, 0.4279], ["N", 0.8333, 0.1667, 0.4279], ["Ga", 0.0, 0.5, 0.3852], ["Ga", 0.1667, 0.8333, 0.3852], ["Ga", 0.0, 0.0, 0.3852], ["Ga", 0.1667, 0.3333, 0.3852], ["Ga", 0.3333, 0.6667, 0.3852], ["Ga", 0.3333, 0.1667, 0.3852], ["Ga", 0.5, 0.5, 0.3852], ["Ga", 0.6667, 0.8333, 0.3852], ["Ga", 0.5, 0.0, 0.3852], ["Ga", 0.6667, 0.3333, 0.3852], ["Ga", 0.8333, 0.6667, 0.3852], ["Ga", 0.8333, 0.1667, 0.3852], ["N", 0.1667, 0.6667, 0.3712], ["N", 0.3333, 1.0, 0.3712], ["N", 0.1667, 0.1667, 0.3712], ["N", 0.3333, 0.5, 0.3712], ["N", 0.5, 0.8333, 0.3712], ["N", 0.5, 0.3333, 0.3712], ["N", 0.6667, 0.6667, 0.3712], ["N", 0.8333, 1.0, 0.3712], ["N", 0.6667, 0.1667, 0.3712], ["N", 0.8333, 0.5, 0.3712], ["N", 0.0, 0.8333, 0.3712], ["N", 1.0, 0.3333, 0.3712], ["H", 0.3333, 1.0, 0.349], ["H", 0.1667, 0.1667, 0.349], ["H", 0.3333, 0.5, 0.349], ["H", 0.5, 0.8333, 0.349], ["H", 0.6667, 0.6667, 0.349], ["H", 0.6667, 0.1667, 0.349], ["H", 0.8333, 0.5, 0.349], ["H", 0.0, 0.8333, 0.349], ["H", 1.0, 0.3333, 0.349], ["Ga", 0.0045, 0.505, 0.9986], ["Ga", 0.167, 0.8333, 0.0009], ["Ga", 0.9973, 0.9969, 0.9991], ["Ga", 0.1639, 0.3323, 0.9988], ["Ga", 0.3381, 0.6638, 0.0016], ["Ga", 0.3309, 0.1604, 0.0015], ["Ga", 0.4978, 0.4969, 0.0019], ["Ga", 0.6624, 0.8332, 0.0006], ["Ga", 0.4974, 0.997, 0.999], ["Ga", 0.6725, 0.3356, 0.0008], ["Ga", 0.8339, 0.6652, 0.0009], ["Ga", 0.833, 0.1648, 0.9987], ["N", 0.1701, 0.6654, 0.0136], ["N", 0.3331, 0.9966, 0.0149], ["N", 0.1641, 0.1654, 0.0128], ["N", 0.3304, 0.4936, 0.0149], ["N", 0.4992, 0.833, 0.0151], ["N", 0.5021, 0.3309, 0.0142], ["N", 0.6652, 0.6651, 0.0138], ["N", 0.8316, 0.9993, 0.0139], ["N", 0.6661, 0.1655, 0.0127], ["N", 0.8382, 0.5011, 0.0139], ["N", 0.9992, 0.8322, 0.0145], ["N", 0.9993, 0.3359, 0.0128], ["Ga", 0.1669, 0.6662, 0.0564], ["Ga", 0.3337, 0.9992, 0.0569], ["Ga", 0.1659, 0.1666, 0.0561], ["Ga", 0.3325, 0.4988, 0.057], ["Ga", 0.5002, 0.8337, 0.057], ["Ga", 0.5005, 0.3329, 0.0568], ["Ga", 0.6667, 0.6669, 0.0566], ["Ga", 0.8333, 0.0002, 0.0563], ["Ga", 0.6666, 0.1659, 0.0559], ["Ga", 0.8346, 0.5003, 0.0567], ["Ga", 0.0001, 0.8337, 0.0567], ["Ga", 1.0, 0.334, 0.0558], ["N", 0.0, 0.5, 0.0706], ["N", 0.1667, 0.8333, 0.0706], ["N", 0.0, 0.0, 0.0706], ["N", 0.1667, 0.3333, 0.0706], ["N", 0.3333, 0.6667, 0.0706], ["N", 0.3333, 0.1667, 0.0706], ["N", 0.5, 0.5, 0.0706], ["N", 0.6667, 0.8333, 0.0706], ["N", 0.5, 0.0, 0.0706], ["N", 0.6667, 0.3333, 0.0706], ["N", 0.8333, 0.6667, 0.0706], ["N", 0.8333, 0.1667, 0.0706], ["Ga", 0.0, 0.5, 0.1132], ["Ga", 0.1667, 0.8333, 0.1132], ["Ga", 0.0, 0.0, 0.1132], ["Ga", 0.1667, 0.3333, 0.1132], ["Ga", 0.3333, 0.6667, 0.1132], ["Ga", 0.3333, 0.1667, 0.1132], ["Ga", 0.5, 0.5, 0.1132], ["Ga", 0.6667, 0.8333, 0.1132], ["Ga", 0.5, 0.0, 0.1132], ["Ga", 0.6667, 0.3333, 0.1132], ["Ga", 0.8333, 0.6667, 0.1132], ["Ga", 0.8333, 0.1667, 0.1132], ["N", 0.1667, 0.6667, 0.1272], ["N", 0.3333, 1.0, 0.1272], ["N", 0.1667, 0.1667, 0.1272], ["N", 0.3333, 0.5, 0.1272], ["N", 0.5, 0.8333, 0.1272], ["N", 0.5, 0.3333, 0.1272], ["N", 0.6667, 0.6667, 0.1272], ["N", 0.8333, 1.0, 0.1272], ["N", 0.6667, 0.1667, 0.1272], ["N", 0.8333, 0.5, 0.1272], ["N", 0.0, 0.8333, 0.1272], ["N", 1.0, 0.3333, 0.1272], ["Ga", 0.1667, 0.6667, 0.1699], ["Ga", 0.3333, 1.0, 0.1699], ["Ga", 0.1667, 0.1667, 0.1699], ["Ga", 0.3333, 0.5, 0.1699], ["Ga", 0.5, 0.8333, 0.1699], ["Ga", 0.5, 0.3333, 0.1699], ["Ga", 0.6667, 0.6667, 0.1699], ["Ga", 0.8333, 1.0, 0.1699], ["Ga", 0.6667, 0.1667, 0.1699], ["Ga", 0.8333, 0.5, 0.1699], ["Ga", 0.0, 0.8333, 0.1699], ["Ga", 1.0, 0.3333, 0.1699], ["N", 0.0, 0.5, 0.1838], ["N", 0.1667, 0.8333, 0.1838], ["N", 0.0, 0.0, 0.1838], ["N", 0.1667, 0.3333, 0.1838], ["N", 0.3333, 0.6667, 0.1838], ["N", 0.3333, 0.1667, 0.1838], ["N", 0.5, 0.5, 0.1838], ["N", 0.6667, 0.8333, 0.1838], ["N", 0.5, 0.0, 0.1838], ["N", 0.6667, 0.3333, 0.1838], ["N", 0.8333, 0.6667, 0.1838], ["N", 0.8333, 0.1667, 0.1838], ["Ga", 0.0, 0.5, 0.2265], ["Ga", 0.1667, 0.8333, 0.2265], ["Ga", 0.0, 0.0, 0.2265], ["Ga", 0.1667, 0.3333, 0.2265], ["Ga", 0.3333, 0.6667, 0.2265], ["Ga", 0.3333, 0.1667, 0.2265], ["Ga", 0.5, 0.5, 0.2265], ["Ga", 0.6667, 0.8333, 0.2265], ["Ga", 0.5, 0.0, 0.2265], ["Ga", 0.6667, 0.3333, 0.2265], ["Ga", 0.8333, 0.6667, 0.2265], ["Ga", 0.8333, 0.1667, 0.2265], ["N", 0.1667, 0.6667, 0.2404], ["N", 0.3333, 1.0, 0.2404], ["N", 0.1667, 0.1667, 0.2404], ["N", 0.3333, 0.5, 0.2404], ["N", 0.5, 0.8333, 0.2404], ["N", 0.5, 0.3333, 0.2404], ["N", 0.6667, 0.6667, 0.2404], ["N", 0.8333, 1.0, 0.2404], ["N", 0.6667, 0.1667, 0.2404], ["N", 0.8333, 0.5, 0.2404], ["N", 0.0, 0.8333, 0.2404], ["N", 1.0, 0.3333, 0.2404], ["H", 0.3333, 1.0, 0.2627], ["H", 0.1667, 0.1667, 0.2627], ["H", 0.3333, 0.5, 0.2627], ["H", 0.5, 0.8333, 0.2627], ["H", 0.6667, 0.6667, 0.2627], ["H", 0.6667, 0.1667, 0.2627], ["H", 0.8333, 0.5, 0.2627], ["H", 0.0, 0.8333, 0.2627], ["H", 1.0, 0.3333, 0.2627], ["O", 0.1849, 0.5297, 0.8427], ["Hf", 0.6938, 0.8892, 0.7457], ["O", 0.8933, 0.7811, 0.7955], ["O", 0.2791, 0.6269, 0.6494], ["O", 0.1307, 0.9564, 0.873], ["O", 0.7702, 0.8957, 0.9046], ["O", 0.649, 0.6671, 0.7529], ["Hf", 0.3387, 0.4975, 0.9337], ["O", 0.9795, 0.6673, 0.6975], ["Hf", 0.8338, 0.0338, 0.6785], ["O", 0.6437, 0.513, 0.7019], ["O", 0.2629, 0.7152, 0.9241], ["Hf", 0.2568, 0.1098, 0.8461], ["O", 0.9966, 0.0266, 0.653], ["O", 0.375, 0.6487, 0.9627], ["O", 0.7109, 0.0302, 0.7129], ["O", 0.2926, 0.9042, 0.7869], ["Hf", 0.8263, 0.5207, 0.9281], ["O", 0.1198, 0.926, 0.7553], ["Hf", 0.9816, 0.7603, 0.8709], ["O", 0.3204, 0.1371, 0.6536], ["O", 0.4375, 0.2107, 0.8691], ["O", 0.3013, 0.8062, 0.7026], ["Hf", 0.0129, 0.5321, 0.8337], ["O", 0.8427, 0.8148, 0.8582], ["Hf", 0.9306, 0.4863, 0.7491], ["O", 0.3514, 0.1514, 0.9621], ["O", 0.7071, 0.0988, 0.868], ["O", 0.6926, 0.8535, 0.6528], ["O", 0.8666, 0.3665, 0.9112], ["O", 0.804, 0.8349, 0.7027], ["Hf", 0.8447, 0.013, 0.8663], ["O", 0.473, 0.8064, 0.7581], ["O", 0.149, 0.6562, 0.7557], ["O", 0.1444, 0.1749, 0.7683], ["O", 0.1576, 0.9861, 0.6993], ["O", 0.5057, 0.127, 0.7707], ["O", 0.0215, 0.1629, 0.7036], ["O", 0.4894, 0.9573, 0.8324], ["O", 0.4944, 0.9692, 0.9599], ["Si", 0.5577, 0.9485, 0.8627], ["Hf", 0.1379, 0.6641, 0.6752], ["Hf", 0.8121, 0.8226, 0.9407], ["O", 0.1567, 0.8215, 0.9616], ["O", 0.6656, 0.3377, 0.6515], ["O", 0.7107, 0.8408, 0.792], ["Si", 0.7232, 0.6995, 0.7864], ["O", 0.2202, 0.2603, 0.8518], ["Hf", 0.3162, 0.4974, 0.674], ["O", 0.8969, 0.9539, 0.75], ["O", 0.9323, 0.3316, 0.8512], ["O", 0.3028, 0.3376, 0.7043], ["O", 0.776, 0.6601, 0.9065], ["O", 0.9699, 0.9717, 0.9598], ["Hf", 0.2967, 0.1027, 0.7737], ["Hf", 0.6607, 0.1768, 0.7347], ["O", 0.195, 0.3232, 0.6506], ["O", 0.9646, 0.5423, 0.7934], ["Hf", 0.3063, 0.6704, 0.734], ["Hf", 0.9813, 0.8355, 0.7218], ["O", 0.448, 0.3205, 0.7583], ["Hf", 0.6466, 0.6982, 0.8798], ["O", 0.8219, 0.6553, 0.9603], ["O", 0.7344, 0.3523, 0.7648], ["O", 0.971, 0.5119, 0.6522], ["O", 0.0006, 0.3497, 0.7511], ["O", 0.1606, 0.355, 0.958], ["O", 0.4933, 0.1167, 0.7112], ["Hf", 0.492, 0.9531, 0.7889], ["O", 0.9346, 0.0768, 0.8278], ["Si", 0.1268, 0.7009, 0.9391], ["O", 0.4798, 0.6359, 0.703], ["Si", 0.4987, 0.3637, 0.8824], ["O", 0.4908, 0.5423, 0.6499], ["O", 0.5497, 0.5025, 0.8638], ["O", 0.6329, 0.3702, 0.9023], ["O", 0.6845, 0.3694, 0.9594], ["O", 0.6534, 0.8237, 0.9599], ["O", 0.6498, 0.5451, 0.8004], ["Hf", 0.1216, 0.354, 0.8647], ["O", 0.1809, 0.5254, 0.7014], ["O", 0.3152, 0.4927, 0.7484], ["O", 0.4955, 0.6604, 0.91], ["O", 0.9237, 0.6729, 0.7502], ["O", 0.8571, 0.1821, 0.9593], ["Hf", 0.4708, 0.8263, 0.9328], ["O", 0.6795, 0.3159, 0.8311], ["Hf", 0.7917, 0.4745, 0.6782], ["Hf", 0.5954, 0.3426, 0.7953], ["O", 0.7906, 0.6395, 0.6524], ["O", 0.3988, 0.3599, 0.9097], ["O", 0.4797, 0.9122, 0.8932], ["O", 0.3946, 0.2035, 0.8107], ["O", 0.1418, 0.0028, 0.8086], ["Hf", 0.3607, 0.9965, 0.6799], ["O", 0.6858, 0.0507, 0.767], ["O", 0.8296, 0.1627, 0.6518], ["O", 0.6279, 0.8494, 0.8564], ["O", 0.9726, 0.1783, 0.8928], ["O", 0.0187, 0.6916, 0.913], ["Hf", 0.1695, 0.1514, 0.677], ["O", 0.8809, 0.5337, 0.8655], ["O", 0.0135, 0.5418, 0.9555], ["O", 0.8068, 0.3628, 0.7126], ["O", 0.0751, 0.7399, 0.8337], ["O", 0.1771, 0.4326, 0.9046], ["Hf", 0.9848, 0.2924, 0.9295], ["Hf", 0.4896, 0.4817, 0.7328], ["Hf", 0.0761, 0.7667, 0.7853], ["O", 0.1904, 0.8344, 0.6516], ["Hf", 0.1358, 0.3008, 0.7379], ["O", 0.4882, 0.9958, 0.6519], ["Hf", 0.7572, 0.3113, 0.8691], ["Hf", 0.968, 0.9974, 0.7919], ["O", 0.47, 0.4584, 0.9613], ["Hf", 0.4931, 0.3079, 0.9431], ["Hf", 0.6593, 0.6788, 0.6759]]}, "structure_after_r2scan": {"lattice_angstrom": [[9.567, 5.524, 0.0], [-9.567, 5.524, 0.0], [0.0, 0.0, 45.87]], "sites_fractional": [["Ga", 0.9943, 0.5, 0.6118], ["Ga", 0.1688, 0.8362, 0.6117], ["Ga", 0.9974, 0.0023, 0.6124], ["Ga", 0.1669, 0.3316, 0.6105], ["Ga", 0.3272, 0.6649, 0.61], ["Ga", 0.3339, 0.1645, 0.6127], ["Ga", 0.4987, 0.5043, 0.6103], ["Ga", 0.6679, 0.8384, 0.612], ["Ga", 0.4999, 0.0006, 0.6127], ["Ga", 0.6637, 0.3317, 0.6121], ["Ga", 0.829, 0.6643, 0.612], ["Ga", 0.8313, 0.1691, 0.6123], ["N", 0.1611, 0.6666, 0.5971], ["N", 0.334, 0.001, 0.5973], ["N", 0.1668, 0.1643, 0.5978], ["N", 0.3306, 0.4998, 0.5965], ["N", 0.498, 0.832, 0.5985], ["N", 0.4969, 0.3345, 0.5987], ["N", 0.6669, 0.6708, 0.5975], ["N", 0.8333, 0.003, 0.5975], ["N", 0.665, 0.1667, 0.5977], ["N", 0.8293, 0.4997, 0.5973], ["N", 0.998, 0.8339, 0.5996], ["N", 0.0005, 0.3356, 0.5986], ["Ga", 0.1655, 0.6666, 0.5549], ["Ga", 0.3338, 0.0003, 0.5552], ["Ga", 0.167, 0.1659, 0.5553], ["Ga", 0.333, 0.4999, 0.5546], ["Ga", 0.5002, 0.8336, 0.5555], ["Ga", 0.4995, 0.333, 0.5556], ["Ga", 0.6671, 0.6677, 0.5551], ["Ga", 0.8335, 0.0006, 0.5553], ["Ga", 0.6664, 0.1666, 0.5554], ["Ga", 0.8327, 0.4999, 0.5551], ["Ga", 0.9997, 0.8334, 0.5559], ["Ga", 0.9999, 0.3337, 0.5555], ["N", 0.0, 0.5, 0.5411], ["N", 0.1667, 0.8333, 0.5411], ["N", 0.0, 0.0, 0.5411], ["N", 0.1667, 0.3333, 0.5411], ["N", 0.3333, 0.6667, 0.5411], ["N", 0.3333, 0.1667, 0.5411], ["N", 0.5, 0.5, 0.5411], ["N", 0.6667, 0.8333, 0.5411], ["N", 0.5, 0.0, 0.5411], ["N", 0.6667, 0.3333, 0.5411], ["N", 0.8333, 0.6667, 0.5411], ["N", 0.8333, 0.1667, 0.5411], ["Ga", 0.0, 0.5, 0.4984], ["Ga", 0.1667, 0.8333, 0.4984], ["Ga", 0.0, 0.0, 0.4984], ["Ga", 0.1667, 0.3333, 0.4984], ["Ga", 0.3333, 0.6667, 0.4984], ["Ga", 0.3333, 0.1667, 0.4984], ["Ga", 0.5, 0.5, 0.4984], ["Ga", 0.6667, 0.8333, 0.4984], ["Ga", 0.5, 0.0, 0.4984], ["Ga", 0.6667, 0.3333, 0.4984], ["Ga", 0.8333, 0.6667, 0.4984], ["Ga", 0.8333, 0.1667, 0.4984], ["N", 0.1667, 0.6667, 0.4845], ["N", 0.3333, 1.0, 0.4845], ["N", 0.1667, 0.1667, 0.4845], ["N", 0.3333, 0.5, 0.4845], ["N", 0.5, 0.8333, 0.4845], ["N", 0.5, 0.3333, 0.4845], ["N", 0.6667, 0.6667, 0.4845], ["N", 0.8333, 1.0, 0.4845], ["N", 0.6667, 0.1667, 0.4845], ["N", 0.8333, 0.5, 0.4845], ["N", 0.0, 0.8333, 0.4845], ["N", 1.0, 0.3333, 0.4845], ["Ga", 0.1667, 0.6667, 0.4418], ["Ga", 0.3333, 1.0, 0.4418], ["Ga", 0.1667, 0.1667, 0.4418], ["Ga", 0.3333, 0.5, 0.4418], ["Ga", 0.5, 0.8333, 0.4418], ["Ga", 0.5, 0.3333, 0.4418], ["Ga", 0.6667, 0.6667, 0.4418], ["Ga", 0.8333, 1.0, 0.4418], ["Ga", 0.6667, 0.1667, 0.4418], ["Ga", 0.8333, 0.5, 0.4418], ["Ga", 0.0, 0.8333, 0.4418], ["Ga", 1.0, 0.3333, 0.4418], ["N", 0.0, 0.5, 0.4279], ["N", 0.1667, 0.8333, 0.4279], ["N", 0.0, 0.0, 0.4279], ["N", 0.1667, 0.3333, 0.4279], ["N", 0.3333, 0.6667, 0.4279], ["N", 0.3333, 0.1667, 0.4279], ["N", 0.5, 0.5, 0.4279], ["N", 0.6667, 0.8333, 0.4279], ["N", 0.5, 0.0, 0.4279], ["N", 0.6667, 0.3333, 0.4279], ["N", 0.8333, 0.6667, 0.4279], ["N", 0.8333, 0.1667, 0.4279], ["Ga", 0.0, 0.5, 0.3852], ["Ga", 0.1667, 0.8333, 0.3852], ["Ga", 0.0, 0.0, 0.3852], ["Ga", 0.1667, 0.3333, 0.3852], ["Ga", 0.3333, 0.6667, 0.3852], ["Ga", 0.3333, 0.1667, 0.3852], ["Ga", 0.5, 0.5, 0.3852], ["Ga", 0.6667, 0.8333, 0.3852], ["Ga", 0.5, 0.0, 0.3852], ["Ga", 0.6667, 0.3333, 0.3852], ["Ga", 0.8333, 0.6667, 0.3852], ["Ga", 0.8333, 0.1667, 0.3852], ["N", 0.1667, 0.6667, 0.3712], ["N", 0.3333, 1.0, 0.3712], ["N", 0.1667, 0.1667, 0.3712], ["N", 0.3333, 0.5, 0.3712], ["N", 0.5, 0.8333, 0.3712], ["N", 0.5, 0.3333, 0.3712], ["N", 0.6667, 0.6667, 0.3712], ["N", 0.8333, 1.0, 0.3712], ["N", 0.6667, 0.1667, 0.3712], ["N", 0.8333, 0.5, 0.3712], ["N", 0.0, 0.8333, 0.3712], ["N", 1.0, 0.3333, 0.3712], ["H", 0.3333, 1.0, 0.349], ["H", 0.1667, 0.1667, 0.349], ["H", 0.3333, 0.5, 0.349], ["H", 0.5, 0.8333, 0.349], ["H", 0.6667, 0.6667, 0.349], ["H", 0.6667, 0.1667, 0.349], ["H", 0.8333, 0.5, 0.349], ["H", 0.0, 0.8333, 0.349], ["H", 1.0, 0.3333, 0.349], ["Ga", 0.0063, 0.5058, 0.9984], ["Ga", 0.1686, 0.8338, 0.0006], ["Ga", 0.9991, 0.9979, 0.9989], ["Ga", 0.1655, 0.3339, 0.9986], ["Ga", 0.3402, 0.6649, 0.0014], ["Ga", 0.3326, 0.1613, 0.0014], ["Ga", 0.4986, 0.4975, 0.0016], ["Ga", 0.6643, 0.8341, 0.0006], ["Ga", 0.4989, 0.9975, 0.9989], ["Ga", 0.6735, 0.3365, 0.0005], ["Ga", 0.8354, 0.666, 0.0007], ["Ga", 0.8348, 0.166, 0.9985], ["N", 0.1718, 0.6662, 0.0135], ["N", 0.3344, 0.9972, 0.0148], ["N", 0.1658, 0.1667, 0.0126], ["N", 0.3319, 0.4945, 0.0149], ["N", 0.5012, 0.8339, 0.0151], ["N", 0.5035, 0.332, 0.0143], ["N", 0.6665, 0.6656, 0.0137], ["N", 0.8335, 0.0004, 0.0138], ["N", 0.6677, 0.1665, 0.0126], ["N", 0.8398, 0.5018, 0.0138], ["N", 0.001, 0.833, 0.0143], ["N", 0.0009, 0.3369, 0.0129], ["Ga", 0.1671, 0.6663, 0.0563], ["Ga", 0.3339, 0.9992, 0.0568], ["Ga", 0.166, 0.1668, 0.0559], ["Ga", 0.3326, 0.4988, 0.0569], ["Ga", 0.5004, 0.8339, 0.0569], ["Ga", 0.5007, 0.3331, 0.0567], ["Ga", 0.6667, 0.6669, 0.0565], ["Ga", 0.8335, 0.0004, 0.0562], ["Ga", 0.6667, 0.1661, 0.0558], ["Ga", 0.8347, 0.5003, 0.0566], ["Ga", 0.0003, 0.8338, 0.0565], ["Ga", 0.0001, 0.3341, 0.0558], ["N", 0.0, 0.5, 0.0706], ["N", 0.1667, 0.8333, 0.0706], ["N", 0.0, 0.0, 0.0706], ["N", 0.1667, 0.3333, 0.0706], ["N", 0.3333, 0.6667, 0.0706], ["N", 0.3333, 0.1667, 0.0706], ["N", 0.5, 0.5, 0.0706], ["N", 0.6667, 0.8333, 0.0706], ["N", 0.5, 0.0, 0.0706], ["N", 0.6667, 0.3333, 0.0706], ["N", 0.8333, 0.6667, 0.0706], ["N", 0.8333, 0.1667, 0.0706], ["Ga", 0.0, 0.5, 0.1132], ["Ga", 0.1667, 0.8333, 0.1132], ["Ga", 0.0, 0.0, 0.1132], ["Ga", 0.1667, 0.3333, 0.1132], ["Ga", 0.3333, 0.6667, 0.1132], ["Ga", 0.3333, 0.1667, 0.1132], ["Ga", 0.5, 0.5, 0.1132], ["Ga", 0.6667, 0.8333, 0.1132], ["Ga", 0.5, 0.0, 0.1132], ["Ga", 0.6667, 0.3333, 0.1132], ["Ga", 0.8333, 0.6667, 0.1132], ["Ga", 0.8333, 0.1667, 0.1132], ["N", 0.1667, 0.6667, 0.1272], ["N", 0.3333, 1.0, 0.1272], ["N", 0.1667, 0.1667, 0.1272], ["N", 0.3333, 0.5, 0.1272], ["N", 0.5, 0.8333, 0.1272], ["N", 0.5, 0.3333, 0.1272], ["N", 0.6667, 0.6667, 0.1272], ["N", 0.8333, 1.0, 0.1272], ["N", 0.6667, 0.1667, 0.1272], ["N", 0.8333, 0.5, 0.1272], ["N", 0.0, 0.8333, 0.1272], ["N", 1.0, 0.3333, 0.1272], ["Ga", 0.1667, 0.6667, 0.1699], ["Ga", 0.3333, 1.0, 0.1699], ["Ga", 0.1667, 0.1667, 0.1699], ["Ga", 0.3333, 0.5, 0.1699], ["Ga", 0.5, 0.8333, 0.1699], ["Ga", 0.5, 0.3333, 0.1699], ["Ga", 0.6667, 0.6667, 0.1699], ["Ga", 0.8333, 1.0, 0.1699], ["Ga", 0.6667, 0.1667, 0.1699], ["Ga", 0.8333, 0.5, 0.1699], ["Ga", 0.0, 0.8333, 0.1699], ["Ga", 1.0, 0.3333, 0.1699], ["N", 0.0, 0.5, 0.1838], ["N", 0.1667, 0.8333, 0.1838], ["N", 0.0, 0.0, 0.1838], ["N", 0.1667, 0.3333, 0.1838], ["N", 0.3333, 0.6667, 0.1838], ["N", 0.3333, 0.1667, 0.1838], ["N", 0.5, 0.5, 0.1838], ["N", 0.6667, 0.8333, 0.1838], ["N", 0.5, 0.0, 0.1838], ["N", 0.6667, 0.3333, 0.1838], ["N", 0.8333, 0.6667, 0.1838], ["N", 0.8333, 0.1667, 0.1838], ["Ga", 0.0, 0.5, 0.2265], ["Ga", 0.1667, 0.8333, 0.2265], ["Ga", 0.0, 0.0, 0.2265], ["Ga", 0.1667, 0.3333, 0.2265], ["Ga", 0.3333, 0.6667, 0.2265], ["Ga", 0.3333, 0.1667, 0.2265], ["Ga", 0.5, 0.5, 0.2265], ["Ga", 0.6667, 0.8333, 0.2265], ["Ga", 0.5, 0.0, 0.2265], ["Ga", 0.6667, 0.3333, 0.2265], ["Ga", 0.8333, 0.6667, 0.2265], ["Ga", 0.8333, 0.1667, 0.2265], ["N", 0.1667, 0.6667, 0.2404], ["N", 0.3333, 1.0, 0.2404], ["N", 0.1667, 0.1667, 0.2404], ["N", 0.3333, 0.5, 0.2404], ["N", 0.5, 0.8333, 0.2404], ["N", 0.5, 0.3333, 0.2404], ["N", 0.6667, 0.6667, 0.2404], ["N", 0.8333, 1.0, 0.2404], ["N", 0.6667, 0.1667, 0.2404], ["N", 0.8333, 0.5, 0.2404], ["N", 0.0, 0.8333, 0.2404], ["N", 1.0, 0.3333, 0.2404], ["H", 0.3333, 1.0, 0.2627], ["H", 0.1667, 0.1667, 0.2627], ["H", 0.3333, 0.5, 0.2627], ["H", 0.5, 0.8333, 0.2627], ["H", 0.6667, 0.6667, 0.2627], ["H", 0.6667, 0.1667, 0.2627], ["H", 0.8333, 0.5, 0.2627], ["H", 0.0, 0.8333, 0.2627], ["H", 1.0, 0.3333, 0.2627], ["O", 0.1892, 0.5283, 0.8419], ["Hf", 0.6981, 0.8934, 0.7458], ["O", 0.8997, 0.7867, 0.7957], ["O", 0.2798, 0.6265, 0.6492], ["O", 0.1369, 0.9565, 0.8731], ["O", 0.7735, 0.8979, 0.9045], ["O", 0.6534, 0.6715, 0.7529], ["Hf", 0.3405, 0.4992, 0.9333], ["O", 0.9824, 0.6648, 0.6986], ["Hf", 0.8386, 0.0369, 0.6785], ["O", 0.6467, 0.516, 0.7017], ["O", 0.2669, 0.7123, 0.9243], ["Hf", 0.2624, 0.111, 0.8461], ["O", 0.0013, 0.0298, 0.653], ["O", 0.3808, 0.6503, 0.9629], ["O", 0.7166, 0.0345, 0.7129], ["O", 0.298, 0.9076, 0.7866], ["Hf", 0.8282, 0.5222, 0.9278], ["O", 0.1243, 0.9311, 0.7556], ["Hf", 0.9859, 0.762, 0.8706], ["O", 0.323, 0.1383, 0.6535], ["O", 0.4431, 0.2123, 0.8692], ["O", 0.3056, 0.808, 0.7022], ["Hf", 0.0187, 0.5346, 0.8333], ["O", 0.8472, 0.8181, 0.8583], ["Hf", 0.9343, 0.4925, 0.7483], ["O", 0.3537, 0.1521, 0.962], ["O", 0.7096, 0.1013, 0.8675], ["O", 0.6965, 0.8563, 0.6526], ["O", 0.8689, 0.3686, 0.9111], ["O", 0.8094, 0.8385, 0.7023], ["Hf", 0.8472, 0.0148, 0.8661], ["O", 0.4776, 0.8108, 0.7578], ["O", 0.1527, 0.662, 0.7547], ["O", 0.1483, 0.1801, 0.7681], ["O", 0.1615, 0.9881, 0.6992], ["O", 0.5115, 0.1315, 0.7709], ["O", 0.026, 0.1662, 0.7035], ["O", 0.4907, 0.958, 0.8325], ["O", 0.4964, 0.9687, 0.96], ["Si", 0.5606, 0.9507, 0.8626], ["Hf", 0.1401, 0.6646, 0.6754], ["Hf", 0.8159, 0.8248, 0.9404], ["O", 0.1617, 0.8214, 0.9614], ["O", 0.6681, 0.3396, 0.6515], ["O", 0.7163, 0.8453, 0.792], ["Si", 0.7298, 0.7045, 0.7862], ["O", 0.2243, 0.2596, 0.8523], ["Hf", 0.3202, 0.4996, 0.6739], ["O", 0.9012, 0.9548, 0.75], ["O", 0.9356, 0.3342, 0.8507], ["O", 0.307, 0.3408, 0.7042], ["O", 0.7803, 0.6629, 0.9062], ["O", 0.9735, 0.973, 0.9596], ["Hf", 0.3019, 0.1076, 0.7738], ["Hf", 0.6654, 0.1804, 0.7348], ["O", 0.2, 0.3251, 0.6504], ["O", 0.9721, 0.5458, 0.7929], ["Hf", 0.3108, 0.6743, 0.7339], ["Hf", 0.9856, 0.8402, 0.7223], ["O", 0.4521, 0.324, 0.7581], ["Hf", 0.6504, 0.7003, 0.8795], ["O", 0.8247, 0.6574, 0.9602], ["O", 0.7396, 0.3571, 0.7647], ["O", 0.9731, 0.5147, 0.6521], ["O", 0.0053, 0.3558, 0.7505], ["O", 0.1636, 0.3576, 0.9579], ["O", 0.4973, 0.1173, 0.7114], ["Hf", 0.4966, 0.9568, 0.7888], ["O", 0.9405, 0.082, 0.8281], ["Si", 0.1304, 0.7, 0.9389], ["O", 0.4838, 0.6389, 0.7029], ["Si", 0.5019, 0.3656, 0.8823], ["O", 0.4947, 0.5466, 0.6497], ["O", 0.5531, 0.5047, 0.8636], ["O", 0.6364, 0.3741, 0.9022], ["O", 0.6846, 0.3703, 0.9593], ["O", 0.658, 0.8262, 0.9599], ["O", 0.6565, 0.5496, 0.8001], ["Hf", 0.1239, 0.3536, 0.8641], ["O", 0.1855, 0.5275, 0.7014], ["O", 0.3197, 0.4968, 0.7484], ["O", 0.5004, 0.6624, 0.9102], ["O", 0.9258, 0.6782, 0.7507], ["O", 0.8605, 0.1857, 0.9592], ["Hf", 0.4763, 0.8278, 0.9328], ["O", 0.6851, 0.3217, 0.8309], ["Hf", 0.7936, 0.4765, 0.6781], ["Hf", 0.6005, 0.3466, 0.7949], ["O", 0.7941, 0.6426, 0.6524], ["O", 0.4006, 0.3612, 0.9094], ["O", 0.484, 0.9147, 0.8933], ["O", 0.3998, 0.2072, 0.8108], ["O", 0.147, 0.0072, 0.8087], ["Hf", 0.3637, 0.9977, 0.6801], ["O", 0.6908, 0.0545, 0.7671], ["O", 0.834, 0.1651, 0.6518], ["O", 0.6308, 0.8513, 0.8564], ["O", 0.9741, 0.1803, 0.8927], ["O", 0.0226, 0.6912, 0.913], ["Hf", 0.1739, 0.1541, 0.6772], ["O", 0.8864, 0.5363, 0.8654], ["O", 0.0171, 0.5417, 0.9555], ["O", 0.8085, 0.3653, 0.7124], ["O", 0.0789, 0.7417, 0.8335], ["O", 0.1794, 0.4331, 0.9041], ["Hf", 0.9877, 0.2953, 0.9291], ["Hf", 0.494, 0.4858, 0.7329], ["Hf", 0.0815, 0.7705, 0.7854], ["O", 0.1915, 0.8342, 0.6517], ["Hf", 0.14, 0.3061, 0.7376], ["O", 0.4902, 0.997, 0.6519], ["Hf", 0.7616, 0.3143, 0.8687], ["Hf", 0.9744, 0.0027, 0.7919], ["O", 0.4703, 0.4574, 0.9612], ["Hf", 0.4936, 0.3079, 0.9427], ["Hf", 0.6629, 0.6825, 0.6759]]}, "definitions": "The barrier for holes is the channel's valence edge less the insulator's, and that for electrons is the insulator's conduction edge less the channel's. By our own rule, the glass's valence edge passes over one filled level for every 20 anions, which in oxides usually puts it 0.2 to 0.7 eV under the highest, and with nitrogen can put it further. Its conduction edge passes over up to as many empty levels that are spread over fewer than ten atoms.", "run_times": ["r²SCAN and HSE06 on the channel's crystal (4 atoms): 11 s on 16 vCPUs (Intel Xeon).", "melt, quench and vibrations of the glass with PET-MAD, 6 runs (99 atoms): 1,576 to 2,757 s each on 4 vCPUs (AMD EPYC).", "r²SCAN relaxation of the glass in the DFT code, 6 runs (99 atoms): 158 to 299 s each on 16 vCPUs (AMD EPYC, Intel Xeon).", "levels of the glass in the DFT code, once with HSE06 and twice with dielectric-dependent PBE0, 6 runs (99 atoms): 419 to 753 s each on 16 vCPUs (AMD EPYC, Intel Xeon).", "melt and quench of the insulator on the channel with PET-MAD, 10 runs (285 atoms): 712 to 1,735 s each on 16 vCPUs (AMD EPYC, Intel Xeon).", "r²SCAN relaxation of the stack in the DFT code, 10 runs (375 atoms): 466 to 1,391 s each on 16 vCPUs (AMD EPYC, Intel Xeon)."]}